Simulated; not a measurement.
{"formula": "Sm2Ti2O7", "space_group": "Fd-3m", "property": "Bader charges", "method": {"name": "r²SCAN, with Bader's analysis of the density", "program": "our DFT code", "known_error": "In our tests on ten compounds of lanthanides with 4f in the core, our DFT code's charge on the lanthanide was 0.03 to 0.08 e higher than VASP's, and no other element's differed by more."}, "notes": ["Sites are numbered by element in the order of the structure's list, and are given only where an element's atoms differ by 0.05 e or more.", "A Bader charge is not an oxidation state: in a salt it's usually smaller, and in an alloy it also counts how the atoms share the space.", "Our own script averages the atoms' charges, and gives any maximum of the density on a bond between two like atoms of a non-metal or metalloid to those atoms.", "The remaining notes are on the crystal's structure and ground state.", "A real form can lie above another if it is made at high pressure or temperature. DFT can also misrank two forms, as r²SCAN puts rutile above anatase, and hcp Co above bcc.", "Sm is calculated as trivalent, with its 4f electrons held in the core, so their moment and levels are left out. Its PAW file is pslibrary's, regenerated with an added f projector that was set by agreement with VASP.", "Sm's empty 4f level may really lie below the conduction band, and narrow the gap.", "The gap in r²SCAN is usually too narrow, unless a real 4f level lies inside it."], "structure": {"origin_choice": 2, "cell": {"a": 10.231}, "sites": [["Sm", "16c", 0, 0, 0], ["Ti", "16d", 0.5, 0.5, 0.5], ["O", "8a", 0.125, 0.125, 0.125], ["O", "48f", 0.4235, 0.125, 0.125]], "relaxed_in": "r²SCAN", "starting_structure": "a calculated one from the Materials Project"}, "values": {"mean_charges_e": {"Sm": 2.22, "Ti": 2.38, "O": -1.31}, "charges_of_unlike_sites_e": {"O1": -1.41, "O2": -1.3}, "mean_basin_volumes_Å3": {"Sm": 14.8, "Ti": 6.9, "O": 12.9}}, "ground_state": {"method": "r²SCAN", "program": "our DFT code", "energy_above_hull_meV_per_atom": 28, "magnetic_order_without_4f_moments": "none"}, "notes_on_the_results": {"notes": ["The remaining notes are on the crystal's structure and ground state.", "The crystal lies 28 meV per atom above another structure of this formula, one built by analogy with a form of Tm₂Ti₂O₇, in space group P2_1."]}, "run_times": {"this_property": ["Our DFT code, r²SCAN single point with Bader charges (22 atoms, 5×5×5 k-mesh): 27 s on 4 vCPUs (AMD EPYC)."]}}